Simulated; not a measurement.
{"formula": "Zn3TeSe2", "space_group": "Cc", "property": "surface energy and band edges", "of": {"face": "(3 3 -1)", "terminations": ["Zn, with Zn2TeSe2 at 0.12 Å beneath it as cut", "Zn2TeSe2, with Zn at 0.12 Å beneath it as cut"]}, "method": {"name": "r²SCAN+rVV10 on a slab, with HSE06 for the band edges that are marked so", "program": "dft", "known_error": "In our tests on ten faces, ionisation energies were on average 0.4 eV off in HSE06 and 0.8 in r²SCAN, and up to 1.1 and 1.7 too low (MgO), and seven faces' affinities 0.3 and 0.4 eV off on average, and up to 0.9 and 1.2; the surface energy is untested."}, "notes": ["The cut breaks 5.6 Zn–Se (2.44 to 2.47 Å) and 2.8 Zn–Te (2.61 to 2.62 Å) bonds per nm², for the two new faces together.", "The slab's two sides differ, so its energy and stress are their means, and any pair of numbers is in the order of the terminations.", "The slab is bare and stoichiometric. A learned potential (PET-OMat) chose its cut and starting positions, from which r²SCAN+rVV10 relaxed it, with its middle held. A reconstruction may have been missed.", "The remaining notes are on the crystal's structure and ground state.", "The gap in r²SCAN+rVV10 is typically 20 to 30% too narrow, by our tests.", "With spin–orbit coupling a gap in r²SCAN+rVV10 is usually too narrow, so it needn't be nearer the real one than the gap without."], "values": {"mean_surface_energy_J_per_m2": 0.5, "ionisation_energy_eV": [5.66, 5.66], "electron_affinity_eV": [3.92, 3.93], "ionisation_energy_hse06_eV": [5.95, 5.95], "electron_affinity_hse06_eV": [3.67, 3.67], "mean_tensile_surface_stress_averaged_over_directions_N_per_m": 0.3, "outer_atoms_move_out_from_slab_middle_A": [{"Zn": -0.52}, {"Se": 0.12, "Te": 0.27, "Zn": -0.52}]}, "structure": {"cell": {"a": 7.088, "b": 12.278, "c": 7.086, "beta": 109.43}, "sites": [["Zn", "4a", 0, 0.0824, 0], ["Zn", "4a", 0.0215, 0.2409, 0.5016], ["Zn", "4a", 0.0264, 0.4066, 0.0202], ["Te", "4a", 0.3911, 0.0853, 0.1315], ["Se", "4a", 0.39, 0.2541, 0.6326], ["Se", "4a", 0.3912, 0.4172, 0.1319]], "relaxed_in": "r²SCAN+rVV10", "starting_structure": "a calculated one from the Alexandria database", "slab": {"atoms": 96, "thickness_A": 16.4, "surface_cell": {"a": 7.09, "b": 20.05, "gamma": 90.0}}}, "ground_state": {"method": "r²SCAN+rVV10", "program": "dft", "energy_above_hull_meV_per_atom": 14, "magnetic_order": "none"}, "notes_on_the_results": {"notes": ["The values leave out spin–orbit coupling, which takes the crystal's gap from 1.73 to 1.57 eV, and can move both band edges."]}, "run_times": {"this_property": ["The learned potential PET-OMat, first guess at the structure, which DFT may not use (12 atoms): 8 s on 4 vCPUs (Intel Xeon).", "The learned potential PET-OMat, screening and relaxations of candidate slabs, 3 runs (at most 128 atoms): from 97 s (1 face) to 3.8 min (14 faces) on 16 vCPUs, summing to 7.5 min.", "r²SCAN+rVV10 relaxation in a fixed cell, 2 runs (cell with vacuum, 4 steps): 4 s (24 atoms, 9 k-points) and 5 s (60 atoms, 4 k-points) on one H100 GPU.", "r²SCAN+rVV10 relaxation in a fixed cell (36 atoms, 9 k-points, cell with vacuum, 5 steps): 1.9 min on 4 vCPUs (Intel Xeon 6975P-C).", "r²SCAN+rVV10 relaxation in a fixed cell, 3 runs (cell with vacuum, 4 steps): from 45 s (60 atoms, 3 k-points) to 1.7 min (96 atoms, 4 k-points) on 16 vCPUs (AMD EPYC), summing to 3.7 min.", "r²SCAN+rVV10 single point, 7 runs: from 11 s (12 atoms, 36 k-points) to 68 s (24 atoms, 9 k-points, cell with vacuum) on 4 vCPUs, summing to 4.2 min.", "r²SCAN+rVV10 single point, 2 runs (96 atoms, cell with vacuum): 5 s (3 k-points) and 5 s (4 k-points) on one H100 GPU.", "r²SCAN+rVV10 single point, 5 runs (cell with vacuum): from 27 s (60 atoms, 2 k-points) to 1.7 min (96 atoms, 4 k-points) on 16 vCPUs (AMD EPYC), summing to 4.2 min.", "r²SCAN+rVV10 single point with band energies, 3 runs: from 9 s (12 atoms, 3×3×3 k-mesh, bands at 1 k-point) to 2.4 min (36 atoms, 9 k-points, bands at 20 k-points, cell with vacuum) on 4 vCPUs, summing to 2.8 min.", "r²SCAN+rVV10 single point with band energies, 2 runs (96 atoms, cell with vacuum): 3.8 min (3 k-points, bands at 11 k-points) and 10 min (4 k-points, bands at 12 k-points) on 16 vCPUs.", "HSE06 single point (12 atoms, 36 k-points): 29 s on 16 vCPUs (AMD EPYC).", "HSE06 single point, 3 runs (cell with vacuum): from 6.0 min (24 atoms, 4 k-points) to 51 min (60 atoms, 2 k-points) on 16 vCPUs (AMD EPYC), summing to 95 min.", "Together these used 34 vCPU-hours and 19 s of an H100.", "These runs were for 3 cuts of its faces together."]}}